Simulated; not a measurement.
{"formula": "HfNb3Cr8", "space_group": "P3m1", "property": "electric field gradients and quadrupole couplings", "method": {"name": "r²SCAN", "program": "dft", "known_error": "In our tests on 74 crystals, none a known magnet or with a U, 83 quadrupole couplings lay typically 10% from the measured ones, but small ones can be far off, and in four salts with nearly degenerate d orbitals Fe's Mössbauer splittings were mostly 1.6 to 3 times too large."}, "notes": ["The gradients are for atoms at rest. Vzz is the tensor's principal value of largest size. A coupling is the size of eQVzz/h, for the isotope's tabulated quadrupole moment Q (Stone, IAEA, INDC(NDS)-0833, 2021). A site's number counts its element's sites in the structure's order.", "Spin–orbit coupling is left out, which can move the gradients at and beside Hf. In our tests it moved some heavy elements' by next to nothing, and Bi's in Bi₂Se₃ by over half.", "The gradients are those of the magnetic state, whose order, uneven filling of the orbitals or slight distortion can give a site a gradient or an asymmetry that the structure's symmetry forbids. Where it makes a site's atoms differ, the largest is given. An NQR line leaves out the hyperfine field of that order, which would split it.", "The remaining notes are on the crystal's structure and ground state.", "r²SCAN puts the magnetic metals Cr, Fe and Co too low in energy beside many of their compounds, so one that has been made can seem unstable, most of all where that element is among its competing phases."], "caution": "The crystal's structure or ground state is in some doubt; see the notes after the results.", "values": {"sites": {"Hf": {"Vzz_1e21_V_per_m2": 1.94, "asymmetry": 0.0, "isotope": "177Hf", "quadrupole_coupling_size_MHz": 158, "highest_NQR_line_MHz": 33.9}, "Nb1": {"Vzz_1e21_V_per_m2": 1.3, "asymmetry": 0.0, "Vzz_axis": "along c (towards a neighbouring Hf)", "isotope": "93Nb", "quadrupole_coupling_size_MHz": 10.1, "highest_NQR_line_MHz": 1.68}, "Nb2": {"Vzz_1e21_V_per_m2": 0.73, "asymmetry": 0.0, "Vzz_axis": "along c (towards a neighbouring Nb)", "isotope": "93Nb", "quadrupole_coupling_size_MHz": 5.68, "highest_NQR_line_MHz": 0.947}, "Nb3": {"Vzz_1e21_V_per_m2": 0.31, "asymmetry": 0.0, "Vzz_axis": "along c (towards a neighbouring Nb)", "isotope": "93Nb", "quadrupole_coupling_size_MHz": 2.44, "highest_NQR_line_MHz": 0.406}, "Cr1": {"Vzz_1e21_V_per_m2": -3.76, "asymmetry": 0.0, "isotope": "53Cr", "quadrupole_coupling_size_MHz": 13.6, "highest_NQR_line_MHz": 6.82}, "Cr2": {"Vzz_1e21_V_per_m2": -3.57, "asymmetry": 0.0, "isotope": "53Cr", "quadrupole_coupling_size_MHz": 12.9, "highest_NQR_line_MHz": 6.47}, "Cr3": {"Vzz_1e21_V_per_m2": 1.33, "asymmetry": 0.3, "isotope": "53Cr", "quadrupole_coupling_size_MHz": 4.84, "highest_NQR_line_MHz": 2.45}, "Cr4": {"Vzz_1e21_V_per_m2": 1.28, "asymmetry": 0.73, "isotope": "53Cr", "quadrupole_coupling_size_MHz": 4.65, "highest_NQR_line_MHz": 2.52}}}, "structure": {"cell": {"a": 4.904, "c": 8.083}, "sites": [["Hf", "1a", 0, 0, 0], ["Nb", "1a", 0, 0, 0.3802], ["Nb", "1b", "1/3", "2/3", 0.4986], ["Nb", "1b", "1/3", "2/3", 0.8768], ["Cr", "1c", "2/3", "1/3", 0.4396], ["Cr", "1c", "2/3", "1/3", 0.9378], ["Cr", "3d", 0.4974, 0.5026, 0.1911], ["Cr", "3d", 0.836, 0.164, 0.6867]], "relaxed_in": "r²SCAN", "starting_structure": "a calculated one from the Alexandria database"}, "ground_state": {"method": "r²SCAN", "program": "dft", "energy_above_hull_meV_per_atom": 144, "magnetic_order": "ferrimagnetic"}, "notes_on_the_results": {"notes": ["By Löwdin's projections, Nb1's d orbitals hold 4.23 electrons, and dxy + dx²−y² − (dxz + dyz)/2 − dz² is +0.02, with z along the axis of Vzz; Nb2's d orbitals hold 4.22 electrons, and dxy + dx²−y² − (dxz + dyz)/2 − dz² is +0.02, with z along the axis of Vzz; Nb3's d orbitals hold 4.25 electrons, and dxy + dx²−y² − (dxz + dyz)/2 − dz² is +0.05, with z along the axis of Vzz. These counts move charge from anions to cations, so they compare only between sites with like neighbours, and to about 0.03 electron. A positive imbalance makes Vzz more positive, but uneven p orbitals, which aren't counted, often outweigh it.", "At Hf, Cr1, Cr2, Cr3 and Cr4, a coarser mesh of k-points may change the gradient by up to a quarter, or by 0.04 × 10²¹ V/m² where it is small.", "The remaining notes are on the crystal's structure and ground state.", "DFT often gives a metal weak moments that the real one lacks, so this one's may not be real."]}, "run_times": {"this_property": ["r²SCAN single point with electric field gradients, 2 runs (12 atoms, spin-polarised): 70 s (600 k-points) and 2.1 min (1,352 k-points) on 16 vCPUs (AMD EPYC).", "r²SCAN single point (12 atoms, 600 k-points, spin-polarised): 84 s on 16 vCPUs (AMD EPYC).", "Together these used 75 vCPU-minutes."]}}